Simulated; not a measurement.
{"formula": "Zr5Ge3B", "space_group": "P6_3/mcm", "property": "optical response and colour of a metal", "method": {"name": "r²SCAN", "program": "dft", "known_error": "In our tests on 21 metals, its reflectance near 633 nm missed the measured one by 4 percentage points in the median, but by 19 to 28 in copper, TiN and AuAl₂, and in an earlier test by 38 in VN."}, "notes": ["The spectrum is that of independent particles, without local fields or spin–orbit coupling. The free electrons' damping isn't calculated, but taken as 0.1 eV. The transitions between bands are smeared by 0.1 eV, and their lifetimes, which would smooth peaks and dips, are left out.", "A reflectance is a flat surface's at normal incidence, and the colour is that of its mirror reflection in daylight. They and ε are means over polarisations. The film is free-standing and has that mean ε, and the sunlight is AM1.5G. The sphere is far smaller than the wavelength, and a value for a range is a mean over photon energy.", "The lowest plasmon is taken as the first energy at which ε₁ rises through zero with an ε₂ under 2, or under 5 if that zero is sharp. The strongest peak of energy loss can lie far higher. Over 8 eV ε₁ often grazes zero, so the plasmon can be many eV wide, and another zero could have counted. Its energy hasn't been tested against measurement."], "values": {"unscreened_plasma_energy_of_free_electrons_eV": 2.81, "least_unscreened_plasma_energy_over_polarisations_eV": 2.03, "polarisation_of_plasmon_and_onset": "along c", "lowest_plasmon_eV": 17.87, "interband_onset_eV": null, "reflectance_percent": {"450 nm": 49, "550 nm": 51, "633 nm": 47, "650 nm": 47}, "permittivity_at_633_nm": {"ε1": 13, "ε2": 18}, "interband_ε2": {"0.5 eV": 59, "0.75 eV": 21, "1 eV": 19, "1.25 eV": 19, "1.5 eV": 15, "2 eV": 19, "3 eV": 17, "5 eV": 12}, "colour_CIELAB": {"L*": 76, "a*": -3, "b*": 1, "C*": 3}, "sunlight_absorbed_by_an_opaque_piece_percent": 49, "daylight_through_a_10_nm_film_percent": 21, "width_of_hyperbolic_range_eV": 0.0, "absorption_of_a_small_sphere_in_water_um2_per_um3": {"400 to 700 nm": 11, "700 to 1350 nm": 5.7}, "mean_interband_ε2_from_800_to_2500_nm": 22}, "structure": {"cell": {"a": 8.132, "c": 5.669}, "sites": [["Zr", "4d", "1/3", "2/3", 0], ["Zr", "6g", 0.2406, 0, 0.25], ["Ge", "6g", 0.6038, 0, 0.25], ["B", "2b", 0, 0, 0]], "relaxed_in": "r²SCAN", "starting_structure": "a guess, made by putting other elements into another crystal's structure, and relaxing or resizing it with learned potentials"}, "ground_state": {"method": "r²SCAN", "program": "dft", "energy_above_hull_meV_per_atom": 20, "magnetic_order": "none"}, "notes_on_the_results": {"notes": ["The free electrons' plasma energy is 2.81 eV (2.0 across c and 3.9 along c). The plasmon is given for light polarised along c, where the crystal conducts best. That polarisation's ε₁ first rises through zero at 1.16 eV, but with an ε₂ of 18 that is too damped to count as a plasmon. The lowest zero that is sharp, or has little loss, is the plasmon at 17.87 eV.", "Up to 8 eV, the mean ε₂ of the transitions between bands has a local peak of 22 at 2.2 eV. For light polarised along c, the ε₂ of the transitions between bands is already over 1 at 0.3 eV, the lowest energy that is looked at, so no onset is given. A clear window, in which it stays under 1 just above the plasmon, is looked for only where the plasmon lies under 5 eV.", "At 633 nm, depending on the polarisation, it reflects 46% across c and 49% along c, a contrast of 3 points.", "The absorption of a small sphere of it in water has no strong, clear peak between 0.5 and 5 eV, but rises to 41 μm² per μm³ by 5 eV. The sphere's plasmon needs ε₁ near −3.5 and a small ε₂.", "From 3.01 eV to 3.74 eV, ε₁ is negative for one polarisation and positive for another, and that is the widest of several such stretches. But to count as hyperbolic it has to be larger in size than ε₂ in both, and no such range is 0.05 eV wide. Within that stretch it comes nearest at 3.24 eV, where ε is 2.8 + 14i across c and −2.2 + 15i along c."]}, "run_times": {"this_property": ["r²SCAN single point with independent-particle optics (18 atoms, 216 k-points, 253 bands, k·p interpolation between the k-points): 3.4 min on 4 vCPUs (AMD EPYC)."]}}